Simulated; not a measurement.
{"formula": "BaNi2Si", "space_group": "Pmmn", "property": "dilute substitutional solute", "of": {"solute": "Cr"}, "method": {"name": "r²SCAN supercell, relaxed in a fixed cell and corrected for its strain", "program": "dft", "known_error": "In pure non-magnetic metals, plain r²SCAN missed 22 measured heats of solution by 0.13 eV on average and up to 0.5, 32 changes of volume by 0.6 Å³ and up to 3.8, with transition metals' the worst, and 18 bindings with a vacancy by 0.07 eV and up to 0.2, and all three heats at saturation were 0.3 to 0.7 eV too high; no compound was checked."}, "notes": ["One atom of Cr took the place of one of Si or Ni or Ba in a supercell of 48 atoms that repeats every 9.7 Å, and the atoms were relaxed in the fixed cell. Each of three unlike sites was calculated."], "values": {"replaces": "Si", "heat_of_solution_from_its_element_eV": 0.9, "chemical_potential_of_the_replaced_atom_for_that_heat_from_its_element_eV": -1.82, "heat_of_solution_at_saturation_eV": 0.9, "change_of_volume_Å3_per_solute_atom": 5.1, "solute_moment_μB": 2.9}, "structure": {"origin_choice": 2, "cell": {"a": 4.028, "b": 6.523, "c": 6.021}, "sites": [["Ba", "2a", 0.25, 0.25, 0.1199], ["Ni", "4e", 0.25, 0.0653, 0.5939], ["Si", "2b", 0.25, 0.75, 0.4097]], "relaxed_in": "r²SCAN", "starting_structure": "a calculated one from the Open Quantum Materials Database"}, "ground_state": {"method": "r²SCAN", "program": "dft", "energy_above_hull_meV_per_atom": 0, "magnetic_order": "none"}, "notes_on_the_results": {"notes": ["Its heat of solution on Si is 0.90 eV, counted from antiferromagnetic bcc Cr (space group Im-3m). That is for the growth of the host that favours the solute most, with a chemical potential, counted from the element at 0 K, of −1.82 eV for Si, in equilibrium with elemental Ni and solid Ba₂Ni₃ from OQMD. The heat would be 0.97 eV on Ni and 1.88 eV on Ba, in the growth that favours each. So those differences needn't be site preferences. The Cr prefers the site of Si to that of Ni by 0.32 eV where the host is grown poorest in Si, the site of Ni to that of Si by 0.68 eV where it is poorest in Ni, and the site of Ni to that of Si by 0.40 eV where it is poorest in Ba. None of the compounds of Cr that were calculated would form first in that growth, so the heat at saturation is the same. The higher the heat at saturation, the less dissolves. r²SCAN puts the magnetic metal Cr too low in energy beside many of its compounds, so a heat that is counted from it may be some tenths of an eV too high, above all where the solute loses its moment.", "With the Cr on Si, relaxing moves the nearest atoms: 6 Ni by between 0.03 Å inwards and 0.08 Å outwards. The Cr ends 0.25 Å off the site, and as nearest neighbours has 6 Ni at 2.43 Å. By the cell's stress and the host's bulk modulus, each atom of Cr would swell the crystal by 5.1 Å³, or 26% of a mean atom's volume. The Cr has a moment of 2.93 μB. A real solute's may fluctuate or be screened, which this calculation can't show, and its size and heat depend on it. The cell has a net moment of 3.17 μB, along the solute's.", "On Ni the Cr would change the volume by +6.7 Å³, has a moment of 3.10 μB, and has 3 Ni at 2.46 to 2.50 Å and 3 Si at 2.47 to 2.50 Å. On Ba it would change the volume by −9.3 Å³, ends 0.60 Å off the site, has a moment of 3.84 μB, and has 6 Ni at 2.57 to 3.06 Å and 2 Si at 2.98 Å.", "No site between the atoms was calculated. Each cell was relaxed again after the Cr had been pushed 0.3 Å off its place, so that no symmetry could hold it. That gained no more than 0.02 eV. A lower form may still have been missed. Zero-point motion and the entropy of vibrations are left out."]}, "run_times": {"this_property": ["Choice of a supercell: 3 s on 16 vCPUs (AMD EPYC).", "r²SCAN single point, 9 runs: from 15 s (8 atoms, 960 k-points) to 9.8 min (48 atoms, 160 k-points, spin-polarised) on 16 vCPUs (AMD EPYC), summing to 23 min.", "r²SCAN relaxation in a fixed cell, 12 runs (48 atoms, 18 k-points): from 34 s (4 steps) to 2.4 min (spin-polarised, 6 steps) on 16 vCPUs (AMD EPYC), summing to 16 min.", "Together these used 10 vCPU-hours.", "Its runs, timed or not, include those on the perfect crystal, but not any shared ones behind its elements' energies and its competing phases."]}}